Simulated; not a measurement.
{"formula": "C17H16N2S3", "space_group": "P-1", "property": "relaxed structure and formation energy", "method": {"name": "r²SCAN+rVV10", "program": "dft", "known_error": "On molecular and organic crystals with hydrogen in our tests, none with a Hubbard U, it put 14 formation energies 0.1 eV per atom below their measured enthalpies, and made volumes 5% too small, on average. Its competing phases and elements may have used any of our builds. Put on one zero, their energies agreed within 0.13 meV per atom in nine of ten, but about one magnetic run in fifty ended in another state."}, "notes": ["The hull is built from a list of measured and predicted phases of these elements, in the same method. Most of those were relaxed by a learned potential and then loosely by DFT, which in a few left the potential's cell as it was.", "The formation energy leaves out zero-point energy, which matters with so much hydrogen.", "The cohesive energy is relative to free atoms, and not to free molecules.", "An organic compound can lie far above the hull and still keep, since its bonds change only over high barriers.", "The groups are judged by their atoms' distances, and leave out bonds to metals.", "A label such as C1 counts that element's sites, in the structure's order.", "The formation energy is relative to graphite, H₂ molecules, N₂ molecules and orthorhombic S₈.", "Our list of phases has no other structure of this formula, so none was compared.", "In a crystal of molecules, the gap in r²SCAN+rVV10 was typically 35 to 45% narrower than by G₀W₀ in our tests."], "structure": {"cell": {"a": 8.271, "b": 8.947, "c": 11.383, "alpha": 84.48, "beta": 89.52, "gamma": 69.27}, "sites": [["C", "2i", 0.0527, 0.1839, 0.0246], ["C", "2i", 0.0496, 0.5976, 0.8541], ["C", "2i", 0.0712, 0.254, 0.1249], ["C", "2i", 0.0856, 0.7395, 0.0545], ["C", "2i", 0.126, 0.0332, 0.7037], ["C", "2i", 0.1417, 0.1804, 0.6674], ["C", "2i", 0.1885, 0.5201, 0.9322], ["C", "2i", 0.2061, 0.5916, 0.0328], ["C", "2i", 0.2477, 0.9224, 0.7824], ["C", "2i", 0.2733, 0.3894, 0.3866], ["C", "2i", 0.2773, 0.2189, 0.7106], ["C", "2i", 0.2918, 0.6457, 0.4364], ["C", "2i", 0.3282, 0.9117, 0.4255], ["C", "2i", 0.3587, 0.5871, 0.249], ["C", "2i", 0.3796, 0.7298, 0.2621], ["C", "2i", 0.3861, 0.958, 0.8238], ["C", "2i", 0.3998, 0.1064, 0.7881], ["H", "2i", 0.0217, 0.0023, 0.6687], ["H", "2i", 0.0361, 0.5403, 0.7769], ["H", "2i", 0.0489, 0.2657, 0.6042], ["H", "2i", 0.0964, 0.7955, 0.1327], ["H", "2i", 0.1455, 0.0686, 0.0068], ["H", "2i", 0.1802, 0.193, 0.1855], ["H", "2i", 0.139, 0.4135, 0.4111], ["H", "2i", 0.2372, 0.8068, 0.8096], ["H", "2i", 0.2421, 0.0162, 0.3709], ["H", "2i", 0.2816, 0.4038, 0.9162], ["H", "2i", 0.2787, 0.9075, 0.5142], ["H", "2i", 0.2886, 0.3343, 0.6823], ["H", "2i", 0.3029, 0.3214, 0.31], ["H", "2i", 0.3577, 0.3219, 0.4614], ["H", "2i", 0.4565, 0.92, 0.4286], ["H", "2i", 0.4837, 0.8701, 0.8826], ["N", "2i", 0.3029, 0.5382, 0.3566], ["N", "2i", 0.3357, 0.766, 0.3765], ["S", "2i", 0.2326, 0.6338, 0.5769], ["S", "2i", 0.3914, 0.4837, 0.1252], ["S", "2i", 0.4219, 0.8567, 0.1521]], "relaxed_in": "r²SCAN+rVV10", "before_relaxation": {"source": "a measured one from the Crystallography Open Database", "space_group": "P-1", "cell": {"a": 8.458, "b": 9.004, "c": 11.45, "alpha": 83.92, "beta": 89.63, "gamma": 69.34}, "sites": [["C", "2i", 0.0486, 0.1891, 0.022], ["C", "2i", 0.0564, 0.5962, 0.8578], ["C", "2i", 0.0639, 0.2594, 0.122], ["C", "2i", 0.0888, 0.7379, 0.0558], ["C", "2i", 0.132, 0.0374, 0.7046], ["C", "2i", 0.1477, 0.184, 0.669], ["C", "2i", 0.194, 0.5208, 0.9359], ["C", "2i", 0.2089, 0.5941, 0.035], ["C", "2i", 0.2505, 0.9254, 0.7813], ["C", "2i", 0.2749, 0.3926, 0.3852], ["C", "2i", 0.2827, 0.2184, 0.7118], ["C", "2i", 0.2886, 0.6506, 0.4344], ["C", "2i", 0.3209, 0.9159, 0.426], ["C", "2i", 0.3593, 0.5935, 0.2494], ["C", "2i", 0.3768, 0.7355, 0.2623], ["C", "2i", 0.3873, 0.9577, 0.8219], ["C", "2i", 0.4037, 0.1039, 0.7877], ["H", "2i", 0.041, 0.0148, 0.6766], ["H", "2i", 0.0455, 0.5488, 0.7915], ["H", "2i", 0.0681, 0.2587, 0.6167], ["H", "2i", 0.0998, 0.7859, 0.1217], ["H", "2i", 0.1308, 0.093, 0.0072], ["H", "2i", 0.1547, 0.2092, 0.175], ["H", "2i", 0.1584, 0.4141, 0.4031], ["H", "2i", 0.2384, 0.8282, 0.8056], ["H", "2i", 0.2405, 0.0065, 0.3806], ["H", "2i", 0.2746, 0.4233, 0.9224], ["H", "2i", 0.2854, 0.9104, 0.5057], ["H", "2i", 0.2923, 0.3172, 0.6899], ["H", "2i", 0.3028, 0.3309, 0.3196], ["H", "2i", 0.3453, 0.3337, 0.4523], ["H", "2i", 0.4298, 0.9268, 0.4247], ["H", "2i", 0.4684, 0.8813, 0.8723], ["N", "2i", 0.3025, 0.5431, 0.3559], ["N", "2i", 0.3315, 0.7704, 0.3761], ["S", "2i", 0.2287, 0.6379, 0.5742], ["S", "2i", 0.3944, 0.4901, 0.1264], ["S", "2i", 0.4196, 0.8635, 0.1527]]}}, "values": {"formation_energy_eV_per_atom": 0.005, "energy_above_hull_meV_per_atom": 187, "cohesive_energy_eV_per_atom": 4.92, "band_gap_eV": 3.02, "gap_is_direct": true, "least_direct_gap_eV": 3.02, "density_g_per_cm3": 1.46, "volume_Å3_per_atom": 10.31, "magnetic_order": "none", "covalent_groups_of_non_metals_per_formula_unit": {"C17H16N2S3": 1}, "dimensions_of_bonding": 0, "is_polar": false, "nearest_neighbours_Å": {"C–H": 1.08, "C–N": 1.36, "C–C": 1.37, "C–S": 1.67}, "neighbours": {"C1, C2, C3, C4, C5, C6, C7, C9, C11 and C16": "1 H at 1.08 to 1.09 Å and 2 C at 1.39 to 1.40 Å (C–C–C 119 to 121°)", "C8 and C17": "2 C at 1.39 to 1.40 Å (120 to 121° apart) and 1 S at 1.77 to 1.78 Å", "C10 and C13": "3 H at 1.09 Å and 1 N at 1.45 Å", "C12": "2 N at 1.36 and 1.37 Å (106° apart) and 1 S at 1.67 Å", "C14 and C15": "1 C at 1.37 Å, 1 N at 1.39 Å (C–C–N 107°) and 1 S at 1.73 Å", "H1, H2, H3, H4, H5, H6, H7, H8, H9, H10, H11, H12, H13, H14, H15 and H16": "1 C at 1.08 to 1.09 Å", "N1 and N2": "3 C at 1.36 to 1.45 Å", "S1": "1 C at 1.67 Å", "S2 and S3": "2 C at 1.73 to 1.78 Å (103 to 104° apart)"}, "lowest_mixture_of_other_formulas": [{"formula": "C", "share_of_atoms": 0.395}, {"formula": "CH4", "space_group": "I-43m", "share_of_atoms": 0.263, "formation_energy_eV_per_atom": -0.258, "structure_is_from": "the Materials Project"}, {"formula": "(NH4)2S5", "space_group": "P2_1/c", "share_of_atoms": 0.197, "formation_energy_eV_per_atom": -0.3, "structure_is_from": "the Materials Project"}, {"formula": "(NH4)2S", "space_group": "Fm-3m", "share_of_atoms": 0.145, "formation_energy_eV_per_atom": -0.377, "structure_is_from": "OQMD"}], "energy_above_that_mixture_meV_per_atom": 187}, "measured": ["Measured at 100 K: a = 8.458 Å, b = 9.004 Å, c = 11.450 Å, α = 83.92°, β = 89.63° and γ = 69.34° (Karthik et al., Organometallics, 2013; COD 4081819). The relaxed volume is 3.3% smaller. In the measured cell, the relaxed fractional coordinates put every atom but H within 0.08 Å of its measured place, and every H within 0.26 Å. A measured place of H is often rough, above all where it was found with X-rays, which hardly see H and put it too near the atom that it is bonded to."], "notes_on_the_results": {"notes": ["DFT reaches this structure both by itself and after a learned potential has taken the relaxation's first steps. No distortion of lower symmetry was looked for, except any that an order of spins or orbitals brings, so the crystal may be unstable against one.", "The strongest bonds, judged by their lengths, form separate C₁₇H₁₆N₂S₃ groups, and the shortest contact between those is H–H at 2.30 Å. Between atoms other than H it is C–C at 3.33 Å.", "No moments survive from a start with parallel spins.", "The band gap is direct, at Γ."]}, "run_times": {"relaxation_and_ground_state": ["The learned potential PET-MAD, first guess at the structure, which DFT may not use (76 atoms): 64 s on 4 vCPUs (AMD EPYC).", "r²SCAN+rVV10 single point, 2 runs (76 atoms, 12 k-points, spin-polarised): 15 to 17 s each on 16 vCPUs (AMD EPYC).", "r²SCAN+rVV10 relaxation, 4 runs (76 atoms): from 14 s (18 k-points, 2 steps) to 42 s (12 k-points, 15 steps) on 16 vCPUs (AMD EPYC), summing to 1.9 min.", "r²SCAN+rVV10 single point with band energies, 2 runs (76 atoms, 18 k-points): 17 s (bands at 15 k-points) and 45 s (bands at 94 k-points) on 16 vCPUs (AMD EPYC).", "Together these used 59 vCPU-minutes."]}}